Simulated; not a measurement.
{"formula": "CsClF2", "space_group": "Pnnm", "property": "effective masses", "method": {"name": "r²SCAN without spin–orbit coupling or phonons, as the bare bands' conductivity masses, averaged over each edge's carriers at 300 K", "program": "The DFT code and BoltzTraP2 26.3.1"}, "notes": ["A carrier's mass is the harmonic mean over directions.", "The distance to the next band is the least at one k-point, among the states within 0.1 eV of the edge.", "A density-of-states mass gives the effective density of states at 300 K, and can lie under the conductivity mass where a band isn't parabolic.", "Coordinates of k are in the reciprocal axes of the conventional cell.", "The remaining notes are on the crystal's structure and ground state.", "The gap of a halide in r²SCAN is typically 25 to 35% too narrow, by our tests."], "caution": "Some of these results are doubtful; see the notes after them.", "structure": {"cell": {"a": 5.541, "b": 7.644, "c": 4.983}, "sites": [["Cs", "2a", 0, 0, 0], ["Cl", "2c", 0, 0.5, 0], ["F", "4g", 0.2635, 0.3472, 0]], "relaxed_in": "r²SCAN", "starting_structure": "a calculated one from the Alexandria database"}, "values": {"electron_mass_mₑ": 5.5, "electron_masses_by_direction_mₑ": {"along a": 3.5, "along c": 5.3, "along b": 15}, "electron_density_of_states_mass_mₑ": 9.6, "effective_density_of_conduction_states_at_300_K_per_cm3": 7.4e+20, "conduction_bottom_at": "near k = (0.35, 0, 0)", "distance_to_the_next_conduction_band_eV": 0.0, "hole_mass_mₑ": 11, "hole_masses_by_direction_mₑ": {"along b": 8.4, "along a": 13, "along c": 14}, "hole_density_of_states_mass_mₑ": 9.2, "effective_density_of_valence_states_at_300_K_per_cm3": 6.9e+20, "valence_top_at": "Γ", "distance_to_the_next_valence_band_eV": 0.0}, "ground_state": {"method": "r²SCAN", "program": "dft", "energy_above_hull_meV_per_atom": 17, "magnetic_order": "none"}, "notes_on_the_results": {"notes": ["The remaining notes are on the crystal's structure and ground state.", "The crystal's relaxation began in space group P2_1/c with 8 atoms in the primitive cell, and ended within 0.03 Å of the higher symmetry of space group Pnnm.", "The crystal lies 17 meV per atom above another structure of this formula, one from Alexandria in space group R-3m."], "on_the_method": {"known_error": "We have no test on bands as narrow as its electrons' and holes', whose masses depend strongly on the functional, and whose real carriers often hop as small polarons."}}, "run_times": {"this_property": ["r²SCAN single point with band energies, 3 runs (8 atoms, 54 k-points): from 8 s (bands at 1 k-point) to 15 s (bands at 78 k-points) on 4 vCPUs (Intel Xeon), summing to 37 s.", "r²SCAN single point with band energies, 4 runs (8 atoms, 54 k-points): from 6 s (bands at 242 k-points) to 11 s (bands at 320 k-points) on 16 vCPUs (Intel Xeon), summing to 33 s.", "BoltzTraP2, band interpolation and Boltzmann transport (8 atoms, 6 bands, 628 irreducible k-points): 28 s on 4 vCPUs (AMD EPYC).", "Together these used 13 vCPU-minutes."]}}